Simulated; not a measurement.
{"formula": "Pt5Ag", "space_group": "P4/mmm", "property": "magnetic ground state among collinear orders", "method": {"name": "r²SCAN", "program": "dft", "known_error": "On metals with no moment on V to Ni or in an f shell in our tests, it told rightly whether a magnet has a net moment or is an antiferromagnet in 4 of 7, gave moments to 7 of 18 that have no magnetic order, and made weak magnets' moments several times too large. Its competing phases and elements may have used any of our builds. Put on one zero, their energies agreed within 0.13 meV per atom in nine of ten, but about one magnetic run in fifty ended in another state."}, "notes": ["The moments are spins alone, and a site's is that within a sphere whose radius is about 0.4 of its atom's shortest bond.", "A label such as Pt1 counts that element's sites, in the structure's order.", "The values with spin–orbit coupling rest on a further run, with no atom moved and the spins started along c. All the others leave it out."], "caution": "Some of these results are doubtful; see the notes after them.", "values": {"magnetic_order": "ferromagnetic", "kind_of_order_is_decided_in_this_method": false, "net_moment_μB_per_formula_unit": 0.72, "magnetisation_T": 0.09, "site_moments_μB": {"Pt1": 0.23, "Pt2": 0.08, "Pt3": 0.17}, "spin_polarisation_at_fermi_level_percent": -8, "with_spin_orbit": {"sizes_of_spin_moments_μB": {"Pt": 0.0}, "net_spin_moment_μB_per_formula_unit": 0.0}, "without_it_on_the_same_k_points": {"sizes_of_spin_moments_μB": {"Pt": {"from": 0.1, "to": 0.28}}, "net_spin_moment_μB_per_formula_unit": 0.87}, "list_of_orders": [{"order": "parallel spins (0.3 μB on Pt)", "energy_meV_per_magnetic_atom": 0}, {"order": "no moments", "energy_meV_per_magnetic_atom": 1.4}]}, "structure": {"cell": {"a": 2.78, "c": 12.099}, "sites": [["Pt", "1a", 0, 0, 0], ["Pt", "2g", 0, 0, 0.3255], ["Pt", "2h", 0.5, 0.5, 0.1626], ["Ag", "1d", 0.5, 0.5, 0.5]], "relaxed_in": "r²SCAN", "starting_structure": "a calculated one from the Alexandria database"}, "ground_state": {"method": "r²SCAN", "program": "dft", "energy_above_hull_meV_per_atom": 32}, "notes_on_the_results": {"notes": ["By their coarse meshes of k-points, the list's energies can be several meV off.", "The polarisation is averaged over about 0.1 eV, and is negative since it favours the minority spin.", "The magnetic order is undecided, since the lowest states are too close to rank with confidence. One of them has no moments, and the values are for another. DFT often gives a metal weak moments that the real one lacks, so this one's may not be real.", "This is the lowest state found from 31 collinear starts. The list's distances and energies, per magnetic atom, are from rougher runs with fewer k-points, on the structure relaxed from parallel spins. With the two compared states relaxed and with the full k-points, the best other state lies 0.9 meV per magnetic atom higher. The atoms that count as magnetic here are 3/5 of the Pt.", "Its states at the Fermi level have no value with spin–orbit coupling, since the ground state and the further runs with it and without it don't all have the same net moment, which may or may not be the coupling's doing.", "The moments vanish in a run with spin–orbit coupling, so the magnetic order that is given may exist only without it."]}}